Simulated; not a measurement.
{"formula": "PaHI6", "space_group": "C2/m", "property": "electric field gradients and quadrupole couplings", "method": {"name": "r²SCAN+rVV10", "program": "dft", "known_error": "In our tests on 74 crystals, 83 quadrupole couplings of various elements lay typically 10% from the measured ones, and within 25% four times in five, though small ones can be far off."}, "notes": ["The gradients are for atoms at rest. Vzz is the tensor's principal value of largest size. A coupling is the size of eQVzz/h, for the isotope's tabulated quadrupole moment Q (Stone, IAEA, INDC(NDS)-0833, 2021). A site's number counts its element's sites in the structure's order. The gradients are calculated with harder PAW data than usual, which can change the gradients at elements other than Pa by about a tenth.", "Spin–orbit coupling is left out, which can move the gradients at and beside Pa and I. In our tests it moved some heavy elements' by next to nothing, and Bi's in Bi₂Se₃ by over half.", "Our tests had no ²H.", "The remaining notes are on the crystal's structure and ground state.", "Few compounds of Pa have been made, so a missing competing phase is likelier than usual.", "Where empty 5f levels set the gap, that in r²SCAN+rVV10 can be far narrower than a hybrid functional's, and we haven't tested it against measurement.", "With spin–orbit coupling a gap in r²SCAN+rVV10 is usually too narrow, so it needn't be nearer the real one than the gap without."], "caution": "Some of these results are doubtful; see the notes after them.", "values": {"sites": {"Pa": {"Vzz_1e21_V_per_m2": 21.6, "asymmetry": 0.14, "Vzz_axis": "towards a neighbouring I"}, "H": {"Vzz_1e21_V_per_m2": 0.45, "asymmetry": 0.13, "isotope": "2H", "quadrupole_coupling_size_MHz": 0.031, "highest_NQR_line_MHz": 0.024}, "I1": {"Vzz_1e21_V_per_m2": 39.9, "asymmetry": 0.82, "isotope": "127I", "quadrupole_coupling_size_MHz": 663, "highest_NQR_line_MHz": 181}, "I2": {"Vzz_1e21_V_per_m2": -10.9, "asymmetry": 0.9, "isotope": "127I", "quadrupole_coupling_size_MHz": 181, "highest_NQR_line_MHz": 48.6}}}, "structure": {"cell": {"a": 7.428, "b": 12.627, "c": 7.402, "beta": 112.91}, "sites": [["Pa", "2a", 0, 0, 0], ["H", "2c", 0, 0, 0.5], ["I", "4i", 0.2306, 0, 0.7363], ["I", "8j", 0.2534, 0.1619, 0.2471]], "relaxed_in": "r²SCAN+rVV10", "starting_structure": "a calculated one from the Alexandria database"}, "ground_state": {"method": "r²SCAN+rVV10", "program": "dft", "energy_above_hull_meV_per_atom": 17, "magnetic_order": "none"}, "notes_on_the_results": {"notes": ["Where the asymmetry is near 1, Vzz's sign and axis say little."]}, "run_times": {"this_property": ["r²SCAN+rVV10 single point with electric field gradients (8 atoms, 5×5×5 k-mesh, 800 eV cutoff): 3.4 min on 4 vCPUs (Intel Xeon)."]}}